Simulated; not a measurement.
{"step": "TiCpCl3* → Ti(cyclo[CCHCHCHCH])Cl3* + H*", "covered_by": "CH3*, 10 in the cell, or 7.1 a nm²", "abbreviations": {"Cp": "cyclopentadienyl, C5H5"}, "face": "Al₃Ti(110)", "about": "Part of a network of reactions for the thermal atomic layer deposition of Al3Ti on itself. The slab was cut from the crystal at rev-vdW-DF2's lattice (a = 3.833, c = 8.610 Å), and is 8.1 Å thick, with its lowest 57% of atoms held and Al outermost. In rev-vdW-DF2 it had the lowest surface energy of 23 endings of 9 low-index faces that aren't polar, each in its smallest cell, at chemical potentials midway between those of the film's equilibria with its two neighbouring solids. In rev-vdW-DF2's tests of this slab with Cl, CO and an adatom, a finer k-mesh than the energies' moved an energy of adsorption by up to 0.03 eV (1.9%), a wider cell (where the site was the same) by 0.007 eV (0.5%), and more held layers by 0.07 eV (4.5%), where the percentages are of those energies' mean size.", "method": "Plane-wave PAW DFT in our DFT code. rev-vdW-DF2 made the structures and vibrations, from starts that learned potentials proposed, and r²SCAN+rVV10, optB88-vdW and RPBE are single points on those structures. optB88-vdW is close kin to rev-vdW-DF2, so their agreement shows little. RPBE has no dispersion, so it binds large fragments too weakly, to the slab and to each other. A star marks what is adsorbed. Energies are electronic, with no zero-point energy unless they say so. PET-MAD ran with D3 dispersion. The slab is Al66Ti18, with its lowest 48 atoms held, in a cell of 1.40 nm² by 30 Å, with a dipole correction. Its k-mesh is 2×2 shifted for structures and 3×3 shifted for energies, which are extrapolated from a Gaussian smearing of 0.2 eV. Each energy had a search for lower electronic states. rev-vdW-DF2's also tested for a magnet, and the other methods have spin only where it found one. In a bond or a structure the slab's atoms are marked (s) and the layer's (l), and z is from the slab's highest atom under the layer alone. Atoms count as bonded within 1.22 times the sum of their covalent radii plus 0.1 Å, and hollows of different stacking aren't told apart. Wavenumbers are with the slab held still, so by the reduced mass the stretch of a bond to one of its atoms is too low, by up to about half where that atom is much the lighter. The layer is held still too, so the stretch of a heavy atom's bond to one of its light atoms can be several times too low. The layer's copies are spectators, and whatever the equation names is added to them. Every structure has that same count, which stay whole on the slab but are arranged anew, and its energy is taken against the layer alone, as its own search arranged it, which needn't be the lowest way. What is added can squeeze the spectators into the rest of a small cell, which can cost more than on a wide face at this coverage. Only a metal atom that is added, bare or in a complex, may bond to spectators, and not if one of its ligands is their like. Any other bond to one counts as another species, and so as another step. Whether such a layer would form, or last at a process's temperature, isn't tested here. Each reactant and product is at its lowest found, in a cell of its own with the whole layer. But TiCpCl3* was sought by landing the free molecule, so a lower form may lie behind a barrier. A path may pass through such a form, and the values still count from the given one.", "the_layer_alone_in_rev-vdW-DF2": {"copies_by_their_bonds": {"C to 1 Al": 10}}, "search": "The learned potential PET-MAD began 18 scans and 40 guesses with the bonds half made, tried tops in 112 further arrangements of the spectators, and refined the lowest. DFT tried 3 of its lowest paths, and a lower one may exist. Moves between sites, of the spectators too, are taken to be faster than the step.", "known_errors": ["Against 15 barriers of small molecules on Ru, Rh, Ir and NiAl, derived from measurements (three are those of functionals that match molecular beams, one of them RPBE), the mean absolute error was 0.41 eV (46% of the mean size) in rev-vdW-DF2, 0.50 (55%) in r²SCAN+rVV10, 0.35 (39%) in optB88-vdW and 0.16 (18%) in RPBE. On average rev-vdW-DF2 put the 7 from the gas 0.56 eV (77%) too low, the 5 splittings on the surface 0.29 eV (31%) too low and the 3 recombinations 0.28 eV (22%) too high. In rev-vdW-DF2, 29 differences between them of over 0.2 eV (0.87 on average) were 58% off, and 86% had the right sign. So rev-vdW-DF2 missed our pass mark (0.2 eV and 25%, with differences under 50% off and 85% right in sign). RPBE met it. Trends between faces are barely tested. No measured case had a halogen, a precursor or a large ligand, or was on Mo or a silicide.", "In all 26 whole reactions that were checked against tabulated enthalpies (of metal halides, carbonyls and RuO₄), all four methods put the way from the gaseous precursor to the film too far uphill, by a mean 1.6 to 1.9 eV a molecule (47% to 57% of the mean size). Their spread doesn't show this error, and how it's shared among the steps is unknown.", "That check is of clean faces. Among spectators only two values were checked, water's binding among O on Ru and CO's barrier to burning among O on Rh (with 0.44 of a layer, against the measured 0.5), and the mean absolute error was 0.18 eV (20% of the mean size) in rev-vdW-DF2, 0.33 (37%) in r²SCAN+rVV10, 0.18 (21%) in optB88-vdW and 0.27 (30%) in RPBE. These are too few for a pass.", "A lower arrangement may exist. A fragment that is no step's reactant has seldom had such a start.", "Of 161 random states and tops on covered faces, a search twice as long from another seed found one lower by over 0.1 eV for 29 (18%), by 1.12 eV at most, and only a higher one for 25. It found one for 1 of the 2 that had none.", "In 14 random cases with no spin in the narrower cells, VASP's r²SCAN+rVV10 gave the saddles' heights over their two ends within 0.008 eV of this program's on average (1.0% of their mean size), and 0.04 eV at worst."], "outcome": "The top is a saddle that was converged on DFT's forces, with a negative curvature along its mode. DFT relaxations from its two sides gave the structures before and after it. Those could stop at 0.05 eV/Å, so either may be a shelf and no true minimum.", "top_above_the_reactants_eV": {"covered": {"rev-vdW-DF2": 2.11, "r²SCAN+rVV10": 2.13, "optB88-vdW": 2.31, "RPBE": 3.93, "range": "1.82 eV, 69% of their mean size (0.20 eV without RPBE)"}, "clean": {"rev-vdW-DF2": 1.0, "r²SCAN+rVV10": 1.03, "optB88-vdW": 1.14, "RPBE": 1.69}}, "top_above_the_free_molecule_eV": {"covered": {"rev-vdW-DF2": 1.65, "r²SCAN+rVV10": 1.63, "optB88-vdW": 1.68, "RPBE": 4.08, "range": "2.45 eV, 108% of their mean size (0.05 eV without RPBE)", "signs": "agree"}, "clean": {"rev-vdW-DF2": 0.08, "r²SCAN+rVV10": -0.09, "optB88-vdW": 0.07, "RPBE": 1.58}}, "rise_of_the_top_from_the_clean_face_eV": {"rev-vdW-DF2": 1.57, "r²SCAN+rVV10": 1.72, "optB88-vdW": 1.61, "RPBE": 2.5, "range": "0.93 eV, 50% of their mean size (0.15 eV without RPBE)", "signs": "agree"}, "rates": {"about": "By transition-state theory, at kT/h over the highest in free energy of the top and the two sides, with no tunnelling, diffusion or count of equivalent paths. Where two fragments meet, a constant is per site, and is to be multiplied by both coverages. The adsorbate's atoms vibrate harmonically on a rigid slab, with imaginary modes and those under 50 cm⁻¹ raised to that, which understates the entropy of what is loosely bound. They leave out the layer's own vibrations and the entropy of its arrangements. The products apart have no energy here, so no rise to them is counted.", "°C": [200, 300, 400], "forward": {"rev-vdW-DF2_zero_point_change_to_the_top_eV": -0.22, "rev-vdW-DF2_prefactor_over_the_top_at_300_°C_per_s": "1.7e+12", "log10_rate_constant_per_s": {"rev-vdW-DF2": [-7.9, -4.3, -1.8], "r²SCAN+rVV10": [-8.1, -4.5, -2.0], "optB88-vdW": [-10.1, -6.1, -3.3], "RPBE": [-27.3, -20.4, -15.4], "range": [19.4, 16.1, 13.6], "range_without_RPBE": [2.2, 1.8, 1.5]}}, "from_the_gas": {"about": "Of an ideal gas that is trapped at every collision, and then either leaves or takes this step, on 15 sites a nm². It assumes a free way to where the path begins, which may be a ready hole in the layer, so the real chance may be orders of magnitude lower.", "collisions_per_site_and_s_at_10_Pa": [5500.0, 5000.0, 4600.0], "log10_chance_per_collision_if_the_way_in_is_free": {"rev-vdW-DF2": [-20.9, -18.0, -15.9], "r²SCAN+rVV10": [-20.8, -17.9, -15.8], "optB88-vdW": [-21.3, -18.3, -16.1], "RPBE": [-46.9, -39.4, -34.1], "range": [26.1, 21.5, 18.3], "range_without_RPBE": [0.5, 0.4, 0.3]}}}, "in_rev-vdW-DF2": {"apart": {"TiCpCl3*": "it lies clear of the slab"}, "along_the_path": {"before": {"eV_against_the_top_on_the_structures_mesh": -1.52, "parting_C10–H11_Å": 1.09, "bonded": "no bond to the slab"}, "top": {"eV_against_the_top_on_the_structures_mesh": 0.0, "parting_C10–H11_Å": 1.37, "bonded": "C to 1 Al; H to 1 Al"}, "after": {"eV_against_the_top_on_the_structures_mesh": -1.52, "parting_C10–H11_Å": 3.08, "bonded": "C to 1 Al; H to 2 Al and 1 Ti; Cl to 1 Al"}}, "at_the_top": {"bonds_to_the_slab_Å": {"C10–Al(s)": [2.1], "H11–Al(s)": [1.89]}, "own_bonds_Å": {"Ti1–C2": 2.38, "Ti1–C4": 2.35, "C2–C4": 1.41, "Ti1–C6": 2.33, "C4–C6": 1.42, "Ti1–C8": 2.38, "C6–C8": 1.41, "Ti1–C10": 2.52, "C2–C10": 1.46, "C8–C10": 1.46, "C10–H11": 1.37, "Ti1–Cl12": 2.24, "Ti1–Cl13": 2.23, "Ti1–Cl14": 2.27}, "bader_charge_e": "not given, as its basins were doubtful", "work_function_eV": {"the_layer_alone": 4.74, "with_it": 4.72}, "wavenumbers_cm-1": "973i 26 38 41 57 62 107 112 132 143 154 193 200 258 301 310 399 415 417 561 573 699 797 816 825 828 867 902 955 1047 1052 1078 1116 1147 1270 1354 1403 1404 3075 3128 3152 3165", "to_the_nearest_spectators_Å": ["H9–H(l) 2.03", "H3–H(l) 2.66", "C8–H(l) 2.67"], "structure_Å": "Ti1 0.00 0.00 3.79; C2 0.99 1.68 2.43; H3 1.93 1.50 1.91; C4 0.91 2.17 3.75; H5 1.75 2.38 4.41; C6 -0.47 2.27 4.08; H7 -0.88 2.56 5.05; C8 -1.22 1.86 2.95; H9 -2.30 1.81 2.94; C10 -0.34 1.55 1.84; H11 -0.34 2.41 0.77; Cl12 -1.97 -0.80 4.49; Cl13 1.31 -0.30 5.57; Cl14 0.82 -1.54 2.35; Al(s) -0.65 0.75 -0.08; H(l) -3.02 2.75 1.30; H(l) 3.18 3.85 1.92; H(l) -1.33 4.49 2.51"}}, "notes": ["TiCpCl3* is bound differently on the clean face (Cl to 1 Al (×2)), so the two faces' values are of unlike states.", "In RPBE the reactant lies above the free molecule at this structure, so barriers and rates from that state mean little there."], "doubts": ["Some of these results are doubtful; see the notes after them."], "notes_on_the_results": {"doubts": ["In rev-vdW-DF2 1 of 7 starts of TiCpCl3* didn't stay as they were. The lowest of those moved an atom of the surface by 2.3 Å, 0.04 eV above the given state.", "TiCpCl3* on the clean face has a moment in r²SCAN+rVV10 that differs from rev-vdW-DF2's by over 2 μB, so that energy may include the slab's own magnetism.", "The layer itself may not last. In rev-vdW-DF2 a structure of it in which one of the slab's atoms left its site lay 0.38 eV lower, and was set aside.", "The clean face's top has a moment in r²SCAN+rVV10 that differs from rev-vdW-DF2's by over 2 μB, so that energy may include the slab's own magnetism."]}, "run_times": ["a search for a fragment's layers with the learned potential PET-MAD (172 atoms): 10,396 s on 16 vCPUs (AMD EPYC).", "anneals by molecular dynamics, and relaxations with a learned potential, and not DFT (124 atoms): 43 s on one shared H100.", "relaxations with a learned potential, and not DFT (124 atoms): 2 s on one shared H100.", "rev-vdW-DF2 relaxation of a slab in our DFT code, 5 runs (124 atoms): 133 to 701 s each on 16 vCPUs (AMD EPYC, Intel Xeon).", "rev-vdW-DF2 single point on a slab in our DFT code, with a search for lower electronic states, 4 runs (124 to 138 atoms): 26 to 763 s each on 16 vCPUs (AMD EPYC, Intel Xeon).", "a search for a fragment's poses with the learned potential PET-MAD (98 atoms): 446 s on 16 vCPUs (AMD EPYC).", "a search for a step's saddles with the learned potential PET-MAD, 2 runs (98 to 138 atoms): 1,756 to 2,041 s each on 16 vCPUs (AMD EPYC, Intel Xeon).", "a search for a fragment's poses among spectators with the learned potential PET-MAD (138 atoms): 832 s on 16 vCPUs (Intel Xeon).", "rev-vdW-DF2 search for a saddle and its ends in our DFT code, with the learned potential PET-MAD choosing the steps (138 atoms): 1,730 s on 16 vCPUs (AMD EPYC).", "r²SCAN+rVV10 single point on a slab in our DFT code, with a search for lower electronic states, 2 runs (124 to 138 atoms): 150 to 296 s each on 16 vCPUs (AMD EPYC, Intel Xeon).", "optB88-vdW single point on a slab in our DFT code, with a search for lower electronic states, 2 runs (124 to 138 atoms): 45 to 145 s each on 16 vCPUs (AMD EPYC, Intel Xeon).", "RPBE single point on a slab in our DFT code, with a search for lower electronic states, 2 runs (124 to 138 atoms): 34 to 46 s each on 16 vCPUs (AMD EPYC).", "rev-vdW-DF2 force constants of an adsorbate by finite differences in our DFT code, 3 runs (138 atoms): 537 to 934 s each on 16 vCPUs (AMD EPYC, Intel Xeon)."]}